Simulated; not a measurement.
{"formula": "TlAg2VCl6", "space_group": "P1", "property": "band gap", "method": {"name": "HSE06, without phonons or spin–orbit coupling, but for the values that name the coupling", "program": "dft", "known_error": "In our tests on 44 magnetic insulators of 3d metals, HSE06 missed the measured gap, mostly an edge of absorption, by 0.7 eV on average, and was usually too wide."}, "notes": ["The least direct gap is taken within one spin.", "HSE06's band edges were sought on its k-mesh, at points where the ground state's bands lie at or near their edges, and where its own levels pointed to a narrower gap. So a place that symmetry doesn't fix is usually taken from those bands, and is only rough.", "HSE06 can hold up moments and open a false gap in a compound that is really a metal, as many with one d electron or a mixed valence are.", "That is with the moments along c, and is only an estimate, since a magnet's band edges may be other states in the two methods.", "Coordinates of k are in the reciprocal axes of the conventional cell.", "The remaining notes are on the crystal's structure and ground state.", "r²SCAN+U+rVV10 can choose the wrong magnetic order, or give one to a crystal that really has none.", "With a U, an order of the d orbitals can distort a crystal far more than it really does."], "caution": "The crystal's structure or ground state is in some doubt; see the notes after the results.", "values": {"band_gap_eV": 2.19, "gap_type": "indirect", "valence_top_at": "near k = (0.37, 0.36, 0)", "conduction_bottom_at": "zone-boundary point k = (0.5, 0, 0)", "least_direct_gap_eV": 2.34, "least_direct_gap_at": "near k = (0.37, 0.29, −0.01)", "band_gap_with_spin_orbit_eV": 2.17, "sizes_of_the_largest_moments_within_atomic_spheres_μB": {"V": 1.76}}, "structure": {"cell": {"a": 6.697, "b": 6.741, "c": 7.272, "alpha": 63.45, "beta": 63.52, "gamma": 60.75}, "sites": [["Tl", "1a", 0, 0, 0], ["Ag", "1a", 0.1752, 0.1711, 0.4681], ["Ag", "1a", 0.7089, 0.7174, 0.8546], ["V", "1a", 0.521, 0.5251, 0.4221], ["Cl", "1a", 0.1501, 0.7302, 0.6431], ["Cl", "1a", 0.3543, 0.5315, 0.191], ["Cl", "1a", 0.4729, 0.1459, 0.6405], ["Cl", "1a", 0.5346, 0.9114, 0.1918], ["Cl", "1a", 0.7369, 0.4647, 0.6458], ["Cl", "1a", 0.9093, 0.3647, 0.1897]], "relaxed_in": "r²SCAN+U+rVV10 (U = 1 eV on V)", "starting_structure": "a calculated one from the Alexandria database"}, "ground_state": {"method": "r²SCAN+U+rVV10", "program": "dft", "energy_above_hull_meV_per_atom": 50, "band_gap_eV": 0.9, "band_gap_with_spin_orbit_eV": 0.88, "magnetic_order": "ferromagnetic", "kind_of_order_is_decided_in_this_method": false}, "notes_on_the_results": {"notes": ["Both edges belong to the majority spin.", "The gap with spin–orbit coupling is HSE06's, less the 0.02 eV that the coupling takes from the gap in r²SCAN+U+rVV10 on this structure.", "The remaining notes are on the crystal's structure and ground state.", "The crystal's relaxation began in space group R3 with 10 atoms in the primitive cell, and didn't keep that symmetry.", "The magnetic order is undecided, since the lowest states are too close to rank with confidence.", "The gap depends on the order: in r²SCAN+U+rVV10 and on the same k-points, another state, with opposed spins and no net moment, has a gap that is 0.14 eV wider."]}, "run_times": {"this_property": ["HSE06 single point with band energies (10 atoms, 3×3×3 k-mesh, bands at 10 k-points, spin-polarised): 78 s on 16 vCPUs (Intel Xeon)."]}}